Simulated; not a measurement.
{"property": "hyperfine couplings of a paramagnetic defect, as ESR and ENDOR would see them", "host": "monoclinic HfO₂", "formula": "HfO2", "defect": "Sc on a site of Hf next to Sn on a site of Hf", "symbol": "Sc_Hf–Sn_Hf", "charge": 2, "spin_S": "3/2", "method": "Every coupling is calculated by DFT, and not measured, in the plane-wave PAW program VASP 6.6.1 (a patched build), with the tensors as in Szász, Hornos, Marsman and Gali (Phys. Rev. B 88, 075202). Each is under its method's name: the screened hybrid HSE06; DD-PBE0, an unscreened hybrid with a share of 1/ε∞ = 0.22 of exact exchange (with ε∞ from r²SCAN in our DFT code); the meta-GGA r²SCAN; or the GGA PBEsol. With less exact exchange a trapped carrier tends to spread further. The cell has 144 sites, on r²SCAN's lattice from our DFT code, with the Γ point alone, a cutoff of 400 eV and the PAW files Hf_sv, O, Sc_sv and Sn_d_GW. The starting structure and the spin came from an earlier search over sites, shapes and spins, in r²SCAN and HSE06 in our DFT code. HSE06 relaxed it at that spin, aiming at forces under 0.05 eV/Å. Each method was then made self-consistent at that one structure and spin, from HSE06's orbitals. The contact term includes VASP's perturbative term for the core's polarisation at O and Sc, which VASP finds with a GGA's potential in every method. It leaves out the frozen core's polarisation at Hf and Sn. No quadrupole coupling is given for Hf, as the field gradient there depends too much on the PAW file or on spin–orbit coupling. No zero-field splitting is given, since this method can't give one for spins on heavier atoms or on separate anions. The calculation is scalar-relativistic, with no spin–orbit coupling, and so has no g shift and no orbital term. It has no vibrations either. Nuclear spins, moments and abundances are from EasySpin's table, after Stone (IAEA INDC(NDS)-0658 and 0650).", "lab_check": "For nuclei other than transition-metal guests' own, the method passed its check against 73 measured couplings of 45 centres: HSE06's median error in a coupling's size was 7%, with 65 within 30%. DD-PBE0's was 7%, r²SCAN's 10% and PBEsol's 19%. HSE06's median error in 16 measured quadrupole couplings' sizes was 8%, and 58 of 71 centres had the point group of their source's model. Signs weren't checked, and many of the measured values were read from abstracts or from others' tables. Another 8 measured centres have no finished calculation.", "known_error": "In tests in HSE06 on a few centres, the largest coupling of the atom with the most spin changed by up to 7% in a cell twice as large (5 centres, in SiC, AlN, Si₃N₄ and HfO₂), by up to 3% with a higher cutoff and finer grids (9 centres), and by under 1% when relaxed further (10). In the first two of those tests, weaker couplings changed by up to 11% and 6%. All of those were at the Γ point. For five more centres in smaller cells of InGaZnO₄, In₂O₃ and ZnO, three of them at a mean-value point, the higher cutoff and finer grids changed none by over 4%. In narrower gaps the spin reaches further, and the errors are larger: for Se⁺ in Si, in PBEsol, 512 sites on a mesh changed the nearest Si's coupling by about 20%, and a weaker one by over a factor of two. Each PAW file was tested on a few small radicals or free ions, against all-electron X2C in PySCF in the same functional, with the coupling's operator by our own code. Each isotope below has VASP's error in a for the worst test with s-like spin, and for the worst with pure p or d spin, whose a comes from polarisation alone, where there was such a test. Those errors are percentages of the all-electron HSE06 value, and a positive one lies on the side away from zero. With p or d spin, much of r²SCAN's and PBEsol's difference from HSE06 in a is this error in the core's treatment, so b and the atoms' spins compare the functionals more fairly. The field gradients weren't tested in that way. Quadrupole couplings of B, Zn, Ga, Ge and In may be somewhat off. Searching 61 defects again, with three times the random moves, found a lower state at 7 of their 183 stable charges (4%).", "definitions": "Couplings are for H = S·A·I, with the state's whole spin S, and include the sign of the isotope's magnetic moment. The isotropic part a is the contact term. The axial part b is half of the dipolar principal value of largest size, so an axial tensor has a + 2b along its axis and a − b across it. At g = 2, 28.0 MHz splits a line by 1 mT. Vzz is the electric field gradient's principal value of largest size, and η is |Vxx − Vyy|/|Vzz|. In the methods other than HSE06, b and Vzz are from the principal values whose axes lie nearest to HSE06's. An atom's spin is the net spin, in electrons, of all the space that is nearer to it than to any other atom, so a vacancy's is shared among its neighbours. The parts by angular momentum are those within its PAW sphere, which misses much of a diffuse orbital and can take in some of a neighbour's. Places are in Å from the defect's middle. They and the axes are in the Cartesian frame of the primitive cell below. A small v is a vacancy.", "notes": ["The search's lowest state has opposed spins, whose couplings one determinant can't give, so the state with those spins parallel is given by our choice.", "Another state, with Sz = 1/2, was relaxed too, and in HSE06 lies 0.05 eV below this one, which is too close to tell which is the ground state. That one has opposed spins, and so is a mixture of spin states, whose own energies usually lie further apart."], "structure_in_HSE06": {"in_words": "One Sc lies on a 7-fold site of Hf, with 7 O at 2.11 to 2.22 Å. One Sn lies on a 7-fold site of Hf, with 7 O at 2.05 to 2.31 Å. Those two atoms are 3.90 Å apart.", "atoms_as_element_x_y_z_spin": ["Sc 0.15 1.43 -1.32 -0.02", "Sn -0.15 -1.43 1.32 -0.01", "O 1.62 -0.42 1.46 0.09", "O -0.80 -0.10 -0.12 0.01", "O 0.70 -2.25 3.04 0.05", "O -1.29 2.61 -0.34 0.00", "O -1.18 0.01 2.48 0.00", "O -0.37 -0.03 -2.77 0.00", "O -1.65 -2.63 2.22 0.00", "O 1.14 2.24 0.41 0.08", "O 1.96 0.30 -1.04 0.83", "O 1.16 -2.94 0.50 0.79", "O 1.68 2.76 -2.14 0.81", "O -0.78 2.56 -2.98 0.00", "O -1.19 -2.61 -0.38 0.00"]}, "spin_on_all_atoms_by_element": {"HSE06": {"Hf": -0.08, "O": 3.11, "Sc": -0.02, "Sn": -0.01}, "DD-PBE0": {"Hf": -0.08, "O": 3.1, "Sc": -0.02, "Sn": -0.01}, "r²SCAN": {"Hf": -0.1, "O": 3.13, "Sc": -0.02, "Sn": -0.01}, "PBEsol": {"Hf": -0.08, "O": 3.1, "Sc": -0.02, "Sn": -0.01}}, "isotopes": {"¹¹⁹Sn": {"I": "1/2", "γ/2π_MHz/T": -15.966, "natural_abundance_percent": 8.59, "tests_on_radicals": {"with s-like spin": {"all_electron_a_in_HSE06_MHz": -4108, "VASP's_error_percent": {"HSE06": -2, "r²SCAN": -3, "PBEsol": 4}}, "with pure p spin": {"all_electron_a_in_HSE06_MHz": -1134, "VASP's_error_percent": {"HSE06": -9, "r²SCAN": -22, "PBEsol": 8}}, "VASP's_error_in_b_in_HSE06_percent": 0}}, "⁴⁵Sc": {"I": "7/2", "γ/2π_MHz/T": 10.359, "Q_barn": -0.22, "natural_abundance_percent": 100.0, "tests_on_radicals": {"with pure d spin": {"all_electron_a_in_HSE06_MHz": -230, "VASP's_error_percent": {"HSE06": 3, "r²SCAN": -24, "PBEsol": 4}}, "with s-like spin": {"all_electron_a_in_HSE06_MHz": 1569, "VASP's_error_percent": {"HSE06": -4, "r²SCAN": 1, "PBEsol": -4}}, "VASP's_error_in_b_in_HSE06_percent": 13}}, "¹⁷O": {"I": "5/2", "γ/2π_MHz/T": -5.774, "Q_barn": -0.0256, "natural_abundance_percent": 0.038, "tests_on_radicals": {"with s-like spin": {"all_electron_a_in_HSE06_MHz": -275, "VASP's_error_percent": {"HSE06": 3, "r²SCAN": 15, "PBEsol": 6}}, "with pure p spin": {"all_electron_a_in_HSE06_MHz": -58.8, "VASP's_error_percent": {"HSE06": 5, "r²SCAN": 69, "PBEsol": 19}}, "VASP's_error_in_b_in_HSE06_percent": 2}}, "¹⁷⁷Hf": {"I": "7/2", "γ/2π_MHz/T": 1.728, "Q_barn": 3.37, "natural_abundance_percent": 18.6, "tests_on_radicals": {"with pure d spin": "none", "with s-like spin": {"all_electron_a_in_HSE06_MHz": 511, "VASP's_error_percent": {"HSE06": 10, "r²SCAN": 10, "PBEsol": 12}}, "VASP's_error_in_b_in_HSE06_percent": -7}}}, "about_the_shells": "No symmetry was imposed on the runs. The approximate point group has those of the crystal's operations that keep the nearby atoms within 0.07 Å (0.2 Å in a flexible network, if its bonds match), and the main spins and their couplings within 15%, in HSE06 or on a mesh if one was run. Spins and tensors are averaged over it, since the supercell and its k-point often have less symmetry than the defect. Where they split like nuclei by more than that, the group found is too low. A shell is the nuclei of one element that lie about as far from the defect's middle and whose principal values match within about 5% of the largest, by symmetry or by chance. Its values are their mean, and its place, neighbours and axis are those of one of them. Only the defect's own atoms, those with the most spin and the most strongly coupled are given, and none that lies nearly as close to the defect's image in the next cell. The values are for one frozen structure, whose spin can be gathered on fewer atoms than ESR finds. A real centre that hops or tunnels between like distortions shows their average, and one on another of the host's sites may differ.", "approximate_point_group": "C1", "shells": [{"nucleus": "¹¹⁹Sn", "count": 1, "role": "the defect's own", "place_Å": "-0.15 -1.43 1.32", "from_the_nearest_atom_with_the_most_spin_Å": 3.61, "neighbours": "7 O at 2.05 to 2.31 Å", "spin_on_each_atom": {"HSE06": -0.007, "DD-PBE0": -0.007, "r²SCAN": -0.007, "PBEsol": -0.005}, "spin_in_its_sphere_in_HSE06": {"s": -0.004, "p": -0.007, "d": -0.002, "f": 0.001}, "isotropic_a_MHz": {"HSE06": 53.9, "DD-PBE0": 54.3, "r²SCAN": 62.7, "PBEsol": 60.4}, "axial_b_MHz": {"HSE06": 1.63, "DD-PBE0": 1.58, "r²SCAN": 1.52, "PBEsol": 1.1}, "principal_values_in_HSE06_MHz": [57.1, 52.4, 52.0], "axis_of_b_in_HSE06": "-0.56 0.77 0.31"}, {"nucleus": "⁴⁵Sc", "count": 1, "role": "the defect's own", "place_Å": "0.15 1.43 -1.32", "from_the_nearest_atom_with_the_most_spin_Å": 2.16, "neighbours": "7 O at 2.11 to 2.22 Å", "spin_on_each_atom": {"HSE06": -0.016, "DD-PBE0": -0.016, "r²SCAN": -0.019, "PBEsol": -0.016}, "spin_in_its_sphere_in_HSE06": {"s": -0.002, "p": -0.003, "d": -0.017}, "isotropic_a_MHz": {"HSE06": -8.13, "DD-PBE0": -7.95, "r²SCAN": -9.38, "PBEsol": -6.34}, "core's_part_of_a_in_HSE06_MHz": 0.79, "axial_b_MHz": {"HSE06": 0.33, "DD-PBE0": 0.31, "r²SCAN": 0.25, "PBEsol": 0.19}, "principal_values_in_HSE06_MHz": [-8.77, -8.15, -7.48], "quadrupole_coupling_eQVzz/h_MHz": {"HSE06": 11.6, "DD-PBE0": 11.4, "r²SCAN": 10.4, "PBEsol": 9.34}, "η_in_HSE06": 0.99}, {"nucleus": "¹⁷O", "count": 1, "role": "the one with the most spin in HSE06", "place_Å": "1.96 0.30 -1.04", "neighbours": "1 Sc at 2.16 Å and 2 Hf at 2.16 to 2.22 Å", "spin_on_each_atom": {"HSE06": 0.828, "DD-PBE0": 0.812, "r²SCAN": 0.727, "PBEsol": 0.568}, "spin_in_its_sphere_in_HSE06": {"s": 0.012, "p": 0.661}, "isotropic_a_MHz": {"HSE06": -15.1, "DD-PBE0": -14.2, "r²SCAN": -28.9, "PBEsol": -7.56}, "core's_part_of_a_in_HSE06_MHz": 34.7, "axial_b_MHz": {"HSE06": -41.0, "DD-PBE0": -40.3, "r²SCAN": -36.5, "PBEsol": -27.5}, "principal_values_in_HSE06_MHz": [-97.1, 26.0, 25.8], "axis_of_b_in_HSE06": "0.43 0.68 -0.59", "quadrupole_coupling_eQVzz/h_MHz": {"HSE06": -14.6, "DD-PBE0": -14.3, "r²SCAN": -12.7, "PBEsol": -9.1}, "η_in_HSE06": 0.11}, {"nucleus": "¹⁷O", "count": 1, "place_Å": "1.16 -2.94 0.50", "from_the_nearest_atom_with_the_most_spin_Å": 3.68, "neighbours": "1 Sn at 2.17 Å and 2 Hf at 2.17 to 2.24 Å", "spin_on_each_atom": {"HSE06": 0.787, "DD-PBE0": 0.765, "r²SCAN": 0.631, "PBEsol": 0.474}, "spin_in_its_sphere_in_HSE06": {"s": 0.012, "p": 0.638}, "isotropic_a_MHz": {"HSE06": -15.8, "DD-PBE0": -14.6, "r²SCAN": -25.5, "PBEsol": -6.37}, "core's_part_of_a_in_HSE06_MHz": 33.7, "axial_b_MHz": {"HSE06": -39.5, "DD-PBE0": -38.5, "r²SCAN": -32.1, "PBEsol": -23.2}, "principal_values_in_HSE06_MHz": [-94.7, 24.0, 23.3], "axis_of_b_in_HSE06": "-0.46 -0.59 0.67", "quadrupole_coupling_eQVzz/h_MHz": {"HSE06": -12.9, "DD-PBE0": -12.5, "r²SCAN": -9.72, "PBEsol": -6.06}, "η_in_HSE06": 0.34}, {"nucleus": "¹⁷O", "count": 1, "place_Å": "1.68 2.76 -2.14", "from_the_nearest_atom_with_the_most_spin_Å": 2.71, "neighbours": "2 Hf at 2.17 to 2.25 Å and 1 Sc at 2.18 Å", "spin_on_each_atom": {"HSE06": 0.811, "DD-PBE0": 0.794, "r²SCAN": 0.706, "PBEsol": 0.591}, "spin_in_its_sphere_in_HSE06": {"s": 0.012, "p": 0.659}, "isotropic_a_MHz": {"HSE06": -17.5, "DD-PBE0": -16.4, "r²SCAN": -30.1, "PBEsol": -9.89}, "core's_part_of_a_in_HSE06_MHz": 34.8, "axial_b_MHz": {"HSE06": -38.5, "DD-PBE0": -37.5, "r²SCAN": -32.0, "PBEsol": -21.2}, "principal_values_in_HSE06_MHz": [-94.4, 23.7, 18.2], "axis_of_b_in_HSE06": "-0.41 0.46 0.79", "quadrupole_coupling_eQVzz/h_MHz": {"HSE06": -13.5, "DD-PBE0": -13.1, "r²SCAN": -10.8, "PBEsol": -6.56}, "η_in_HSE06": 0.11}, {"nucleus": "¹⁷O", "count": 1, "place_Å": "1.52 -2.20 -1.96", "from_the_nearest_atom_with_the_most_spin_Å": 2.69, "neighbours": "3 Hf at 2.06 to 2.22 Å", "spin_on_each_atom": {"HSE06": 0.138, "DD-PBE0": 0.146, "r²SCAN": 0.171, "PBEsol": 0.186}, "spin_in_its_sphere_in_HSE06": {"s": 0.004, "p": 0.125}, "isotropic_a_MHz": {"HSE06": -8.13, "DD-PBE0": -7.78, "r²SCAN": -10.1, "PBEsol": -5.19}, "core's_part_of_a_in_HSE06_MHz": 6.72, "axial_b_MHz": {"HSE06": -6.08, "DD-PBE0": -6.38, "r²SCAN": -7.15, "PBEsol": -7.29}, "principal_values_in_HSE06_MHz": [-20.3, -4.06, -0.05], "axis_of_b_in_HSE06": "-0.19 0.24 0.95", "quadrupole_coupling_eQVzz/h_MHz": {"HSE06": -2.18, "DD-PBE0": -2.27, "r²SCAN": -2.41, "PBEsol": -2.33}, "η_in_HSE06": 0.76}, {"nucleus": "¹⁷O", "count": 1, "place_Å": "1.96 2.13 -4.61", "from_the_nearest_atom_with_the_most_spin_Å": 4.01, "neighbours": "3 Hf at 2.03 to 2.20 Å", "spin_on_each_atom": {"HSE06": 0.097, "DD-PBE0": 0.102, "r²SCAN": 0.116, "PBEsol": 0.121}, "spin_in_its_sphere_in_HSE06": {"s": 0.003, "p": 0.088}, "isotropic_a_MHz": {"HSE06": -6.14, "DD-PBE0": -5.87, "r²SCAN": -7.39, "PBEsol": -3.45}, "core's_part_of_a_in_HSE06_MHz": 4.72, "axial_b_MHz": {"HSE06": -5.61, "DD-PBE0": -5.82, "r²SCAN": -6.37, "PBEsol": -6.13}, "principal_values_in_HSE06_MHz": [-17.4, -0.64, -0.41], "axis_of_b_in_HSE06": "-0.11 -0.06 0.99", "quadrupole_coupling_eQVzz/h_MHz": {"HSE06": -2.1, "DD-PBE0": -2.16, "r²SCAN": -2.23, "PBEsol": -2.09}, "η_in_HSE06": 0.69}, {"nucleus": "¹⁷⁷Hf", "count": 1, "place_Å": "3.32 -1.20 -1.81", "from_the_nearest_atom_with_the_most_spin_Å": 2.16, "neighbours": "7 O at 2.06 to 2.22 Å", "spin_on_each_atom": {"HSE06": -0.013, "DD-PBE0": -0.013, "r²SCAN": -0.015, "PBEsol": -0.01}, "spin_in_its_sphere_in_HSE06": {"s": -0.001, "p": -0.001, "d": -0.013}, "isotropic_a_MHz": {"HSE06": -6.78, "DD-PBE0": -6.67, "r²SCAN": -6.97, "PBEsol": -5.77}, "axial_b_MHz": {"HSE06": -0.25, "DD-PBE0": -0.24, "r²SCAN": -0.2, "PBEsol": -0.13}, "principal_values_in_HSE06_MHz": [-7.28, -6.6, -6.45], "axis_of_b_in_HSE06": "-0.60 0.70 0.38"}], "agreement_between_methods": {"about": "Each is against HSE06. The overlap is 1 − Σ|s − s′|/Σ(|s| + |s′|) over all atoms, and is 1 where their spins are the same. The counts and the mean are over the shells above that have a principal value of 5 MHz or more in HSE06, and the mean is of the changes' sizes, in the principal value whose axis lies nearest to that of HSE06's largest. DD-PBE0 has nearly HSE06's share of exact exchange in this host, so their agreement is little test.", "DD-PBE0": {"overlap_of_the_atoms'_spins": 0.98, "shells_with_the_same_sign_of_a": "8 of 8", "same_strongest_shell": true, "mean_change_in_the_largest_principal_value_percent": 2}, "r²SCAN": {"overlap_of_the_atoms'_spins": 0.88, "shells_with_the_same_sign_of_a": "8 of 8", "same_strongest_shell": true, "mean_change_in_the_largest_principal_value_percent": 10}, "PBEsol": {"overlap_of_the_atoms'_spins": 0.75, "shells_with_the_same_sign_of_a": "8 of 8", "same_strongest_shell": true, "mean_change_in_the_largest_principal_value_percent": 23}}, "host_crystal": {"space_group": "P2_1/c", "primitive_cell_Å": ["5.1136 0.0000 -0.0068", "0.0000 5.1816 0.0000", "-0.8647 0.0000 5.2237"], "supercell_matrix": [[-1, 2, -1], [1, 2, 1], [2, -1, -1]], "nearest_image_Å": 12.4}, "run_times": ["a rough start in PBEsol or PBEsol+U, an HSE06 relaxation, and the couplings in HSE06 and then in the three other methods, in VASP (144 atoms): 8,216 s on 16 vCPUs (Intel Xeon).", "a rough start in PBEsol or PBEsol+U and an HSE06 relaxation of the other state, in VASP (144 atoms): 50,881 s on 16 vCPUs (AMD EPYC)."]}